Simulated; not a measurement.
{"formula": "Fr2RbAmF6", "space_group": "R-3m", "property": "magnetic ordering temperature, exchange couplings and magnons", "method": {"name": "r²SCAN fit to collinear orders' energies, with a classical Monte Carlo", "program": "The DFT code and UppASD 6.0.2", "known_error": "Our tests had too few crystals with such spins to give its error."}, "notes": ["These values belong to the calculated collinear order, which may well not be the real one, and another order would have others.", "The couplings are from the energies of collinear orders, with the relaxed crystal held. 10 runs were made, in cells of up to 40 atoms. The k-meshes have 24 to 49 points.", "The remaining notes are on the crystal's structure and ground state.", "Nearly all the compounds of Am and Fr from which the hull is built are copies of like elements' compounds, so a missing competing phase is likelier than usual.", "A partly filled 5f shell has several states in r²SCAN, and a calculation can end in one that is up to 0.1 eV per atom above the lowest, with another gap and another ranking of the magnetic orders. An order of the 5f electrons can distort a crystal far more here than it really does: in our tests it strained a cubic one by 3.5%. In our tests against measurement, r²SCAN bound trivalent americium too weakly, by about 0.8 eV for each Am atom, and tetravalent by 0.4. So it can make americium divalent where it really isn't.", "The ground state's moments on americium are the spins alone, without the orbital moments that spin–orbit coupling brings. In trivalent americium, the usual kind, the orbital moment cancels the spin, so americium may really have no moment.", "r²SCAN puts the filled 5f levels of americium too high and the empty ones too low, so the real gap may be much wider than r²SCAN's, as it was by 1.5 to 2 eV in our tests of three dioxides.", "With spin–orbit coupling a gap in r²SCAN is usually too narrow, so it needn't be nearer the real one than the gap without.", "r²SCAN can choose the wrong magnetic order, or give one to a crystal that really has none."], "caution": "Some of these results are doubtful; see the notes after them.", "values": {"curie_temperature_K": null}, "structure": {"cell": {"a": 6.945, "c": 17.5}, "sites": [["Fr", "6c", 0, 0, 0.238], ["Rb", "3a", 0, 0, 0], ["Am", "3b", 0, 0, 0.5], ["F", "18h", 0.1598, 0.8402, 0.5694]], "relaxed_in": "r²SCAN", "starting_structure": "a guess, made by putting other elements into another crystal's structure, with its cell estimated from like compounds, by learned potentials and a fit to DFT's volumes"}, "ground_state": {"method": "r²SCAN", "program": "dft", "energy_above_hull_meV_per_atom": 15, "magnetic_order": "ferromagnetic", "kind_of_order_is_decided_in_this_method": false}, "notes_on_the_results": {"notes": ["The fit is too poor for any of the figures below to be given as a value. Such a misfit comes from couplings of more than two spins, from orbitals that are filled differently in different orders, or from longer couplings than could be fitted.", "They are fitted to E = −Σ J e·e over pairs of unit vectors, so a positive J favours parallel spins. There are 2 couplings, out to 7.1 Å, which take in those of longer bonds. Of the couplings, 1 is too small to tell from none, and taken as none. The fit misses the energies by 0.01 meV per spin, where those energies span 0.06 meV per spin. The spins are Am 6.0 μB, by the orders' net moments. Spin–orbit coupling is left out, and the functional describes the f moments of Am badly, so what follows may be far from the truth.", "No coupling reaches 0.01 meV, so its spins are as good as free, and there are no values.", "The remaining notes are on the crystal's structure and ground state.", "The crystal's relaxation began in space group Fm-3m with 10 atoms in the primitive cell, and didn't keep that symmetry.", "The magnetic order is undecided, since the lowest states are too close to rank with confidence."]}, "run_times": {"this_property": ["r²SCAN single point, 8 runs (spin-polarised): from 19 s (20 atoms, 48 k-points) to 3.2 min (40 atoms, 24 k-points) on 16 vCPUs, summing to 12 min.", "r²SCAN single point, 2 runs (20 atoms, 49 k-points, spin-polarised): 58 to 93 s each on 4 vCPUs (Intel Xeon).", "Together these used 3.3 vCPU-hours."]}}